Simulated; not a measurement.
{"formula": "NdTmH2Br4", "space_group": "P-6m2", "property": "band gap", "method": {"name": "HSE06, without phonons or spin–orbit coupling", "program": "our DFT code"}, "notes": ["HSE06's band edges were sought on its k-mesh, at points where the ground state's bands lie at or near their edges, and where its own levels pointed to a narrower gap. So a place that symmetry doesn't fix is usually taken from those bands, and is only rough.", "Real 4f levels can lie within the gap, and absorb light below it.", "Coordinates of k are in the reciprocal axes of the conventional cell.", "The remaining notes are on the crystal's structure and ground state.", "Nd and Tm are calculated as trivalent, with their 4f electrons held in the core, so those moments and levels are left out. Their PAW files are pslibrary's, regenerated with an added f projector that was set by agreement with VASP.", "Tm's empty 4f level may really lie below the conduction band, and narrow the gap."], "values": {"band_gap_eV": 4.35, "gap_type": "indirect", "valence_top_at": "Γ", "conduction_bottom_at": "near k = (0.09, 0.09, 0)", "least_direct_gap_eV": 4.42, "least_direct_gap_at": "near k = (0.09, 0, 0)"}, "structure": {"cell": {"a": 3.86, "c": 13.991}, "sites": [["Nd", "1a", 0, 0, 0], ["Tm", "1b", 0, 0, 0.5], ["H", "1c", "1/3", "2/3", 0], ["H", "1f", "2/3", "1/3", 0.5], ["Br", "2h", "1/3", "2/3", 0.3676], ["Br", "2i", "2/3", "1/3", 0.1422]], "relaxed_in": "r²SCAN+rVV10", "starting_structure": "a calculated one from the Open Quantum Materials Database"}, "ground_state": {"method": "r²SCAN+rVV10", "program": "our DFT code", "energy_above_hull_meV_per_atom": 16, "band_gap_eV": 3.8, "magnetic_order_without_4f_moments": "none"}, "notes_on_the_results": {"notes": ["At their nearest, the two edges' k-points lie 0.30 Å⁻¹ apart."], "on_the_method": {"known_error": "In our tests on ten ionic halides to which it gave 4 to 6 eV, HSE06 was 1.1 to 2.6 eV narrower than the measured band gap."}}, "run_times": {"this_property": ["Our DFT code, HSE06 single point with band energies (8 atoms, 50 k-points, bands at 2 k-points): 43 s on 16 vCPUs (Intel Xeon)."]}}